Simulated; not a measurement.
{"step": "CH* → C* + H*", "face": "RhAl(110)", "about": "Part of a network of reactions for the thermal atomic layer deposition of RhAl on itself. The slab was cut from the crystal at rev-vdW-DF2's lattice (a = 2.990 Å), and is 6.4 Å thick, with its lowest 50% of atoms held and Al and Rh outermost. In rev-vdW-DF2 it had the lowest surface energy of 8 endings of 5 low-index faces that aren't polar, each in its smallest cell, at chemical potentials midway between those of the film's equilibria with its two neighbouring solids. In rev-vdW-DF2's tests of this slab with Cl, CO and an adatom, a finer k-mesh than the energies' moved an energy of adsorption by up to 0.04 eV (2.3%), a wider cell (where the site was the same) by 0.009 eV (0.5%), and more held layers by 0.06 eV (3.7%), where the percentages are of those energies' mean size.", "method": "Plane-wave PAW DFT in our DFT code. rev-vdW-DF2 made the structures and vibrations, from starts that learned potentials proposed, and r²SCAN+rVV10, optB88-vdW and RPBE are single points on those structures. optB88-vdW is close kin to rev-vdW-DF2, so their agreement shows little, and RPBE has no dispersion, so it binds large fragments too weakly. A star marks what is adsorbed. Each fragment is alone in its cell on a clean face, where a film that grows is crowded and rough. Energies are electronic, with no zero-point energy unless they say so. The slab is Al32Rh32, with its lowest 32 atoms held, in a cell of 1.01 nm² by 22.5 Å, with a dipole correction. Its k-mesh is 2×2 shifted for structures and 3×3 for energies, which are extrapolated from a Gaussian smearing of 0.2 eV. Each energy had a search for lower electronic states. rev-vdW-DF2's also tested for a magnet, and the other methods have spin only where it found one. Wavenumbers are with the slab held still, so by the reduced mass the stretch of a bond to one of its atoms is too low, by up to about half where that atom is much the lighter. Reactants and products are each at their lowest found, and apart, from runs that aren't among those timed here. Atoms count as bonded within 1.22 times the sum of their covalent radii plus 0.1 Å, and hollows of different stacking aren't told apart.", "search": "The learned potential PET-MAD began 18 scans and 40 guesses with the bonds half made, and refined the lowest, which it also tried at 24 other places. Another learned potential climbed from 32 copies of the lowest tops. DFT tried 3 of the lowest paths, and a lower one may exist. Moves between sites and conformers are taken to be faster than the step. One calculator jumped between all these structures, which is the likely cause of any warning on its trajectory's energy.", "known_errors": ["Against 15 barriers of small molecules on Ru, Rh, Ir and NiAl, derived from measurements (three are those of functionals that match molecular beams, one of them RPBE), the mean absolute error was 0.41 eV (46% of the mean size) in rev-vdW-DF2, 0.50 (55%) in r²SCAN+rVV10, 0.35 (39%) in optB88-vdW and 0.16 (18%) in RPBE. On average rev-vdW-DF2 put the 7 from the gas 0.56 eV (77%) too low, the 5 splittings on the surface 0.29 eV (31%) too low and the 3 recombinations 0.28 eV (22%) too high. In rev-vdW-DF2, 29 differences between them of over 0.2 eV (0.87 on average) were 58% off, and 86% had the right sign. So rev-vdW-DF2 missed our pass mark (0.2 eV and 25%, with differences under 50% off and 85% right in sign). RPBE met it. Trends between faces are barely tested. No measured case had a halogen, a precursor or a large ligand, or was on Mo or a silicide.", "A random 162 steps were searched again on PET-MAD alone, about three times as hard and from another seed. In rev-vdW-DF2 its top was over 0.1 eV lower (about 14% of a typical barrier) in 24, and that much higher in 11. Only 10 of the lower ones were converged saddles that lead to the products, and those were at most 0.5 eV lower.", "As a test of the program alone, VASP made r²SCAN+rVV10 single points on the same structures for 1099 steps of smaller fragments without spin. Its barriers differed from our DFT code's by a mean 0.004 eV (0.6% of their mean size), and by at most 0.03."], "outcome": "The top is a saddle that was converged on DFT's forces, with a negative curvature along its mode. DFT relaxations from its two sides gave the structures before and after it. Those could stop at 0.05 eV/Å, so either may be a shelf and no true minimum.", "top_above_the_reactants_eV": {"rev-vdW-DF2": 1.42, "r²SCAN+rVV10": 1.48, "optB88-vdW": 1.49, "RPBE": 1.61, "range": "0.19 eV, 13% of their mean size (0.07 eV without RPBE)"}, "reaction_energy_eV": {"rev-vdW-DF2": 0.58, "r²SCAN+rVV10": 0.58, "optB88-vdW": 0.64, "RPBE": 0.75, "range": "0.17 eV, 27% of their mean size (0.06 eV without RPBE)", "signs": "agree"}, "rates": {"about": "By transition-state theory, at kT/h over the highest in free energy of the top and the two sides, with no tunnelling, diffusion or count of equivalent paths. Where two fragments meet, a constant is per site, and is to be multiplied by both coverages. The adsorbate's atoms vibrate harmonically on a rigid slab, with imaginary modes and those under 50 cm⁻¹ raised to that, which understates the entropy of what is loosely bound.", "°C": [200, 300, 400], "forward": {"rev-vdW-DF2_zero_point_change_to_the_top_eV": -0.13, "rev-vdW-DF2_prefactor_over_the_top_at_300_°C_per_s": "1.0e+13", "log10_rate_constant_per_s": {"rev-vdW-DF2": [-0.8, 1.6, 3.4], "r²SCAN+rVV10": [-1.4, 1.1, 3.0], "optB88-vdW": [-1.5, 1.1, 2.9], "RPBE": [-2.8, 0.0, 2.0], "range": [2.0, 1.6, 1.4], "range_without_RPBE": [0.7, 0.5, 0.5]}}, "backward": {"rev-vdW-DF2_zero_point_change_to_the_top_eV": -0.02, "rev-vdW-DF2_prefactor_over_the_top_at_300_°C_per_s": "1.1e+13", "log10_rate_constant_per_s": {"rev-vdW-DF2": [4.1, 5.7, 6.9], "r²SCAN+rVV10": [3.6, 5.3, 6.5], "optB88-vdW": [4.1, 5.7, 6.9], "RPBE": [4.0, 5.7, 6.8], "range": [0.5, 0.4, 0.4], "range_without_RPBE": [0.5, 0.4, 0.4]}}}, "in_rev-vdW-DF2": {"apart": {"CH*": "C to 2 Al and 2 Rh", "C*": "C to 2 Al and 2 Rh", "H*": "H to 1 Al and 2 Rh"}, "along_the_path": {"before": {"eV_against_the_top_on_the_structures_mesh": -1.42, "parting_C1–H2_Å": 1.1, "bonded": "C to 2 Al and 2 Rh"}, "top": {"eV_against_the_top_on_the_structures_mesh": 0.0, "parting_C1–H2_Å": 1.7, "bonded": "C to 2 Al and 2 Rh; H to 1 Rh"}, "after": {"eV_against_the_top_on_the_structures_mesh": -0.59, "parting_C1–H2_Å": 3.17, "bonded": "C to 2 Al and 3 Rh; H to 1 Rh"}}, "at_the_top": {"bonds_to_the_slab_Å": {"C1–Al(s)": [1.93, 1.93], "C1–Rh(s)": [2.1, 2.17], "H2–Rh(s)": [1.65]}, "bader_charge_e": -1.57, "bader_charges_e": {"C1": -1.57, "H2": -0.0}, "work_function_eV": {"clean": 5.05, "with_it": 4.98}, "d_band_centre_of_the_bonded_atoms_when_clean_eV": -1.61, "largest_move_of_a_slab_atom_Å": 0.39, "wavenumbers_cm-1": "880i 268 438 458 746 1688", "structure_Å": "C1 0.00 0.00 0.46; H2 1.16 -0.82 1.40; Al(s) 1.03 1.57 0.05; Al(s) -1.14 -1.50 0.05; Rh(s) -1.69 1.20 -0.16; Rh(s) 1.64 -1.16 -0.15"}}, "run_times": ["a search for a fragment's poses with the learned potential PET-MAD (66 atoms): 52 s on 16 vCPUs (AMD EPYC).", "a search for a step's saddles with the learned potential PET-MAD (66 atoms): 858 s on 16 vCPUs (Intel Xeon).", "rev-vdW-DF2 search for a saddle and its ends in our DFT code, with the learned potential PET-MAD choosing the steps, 2 runs (66 atoms): 182 to 288 s each on 16 vCPUs (AMD EPYC).", "rev-vdW-DF2 relaxation of a slab in our DFT code (64 atoms): 21 s on 16 vCPUs (AMD EPYC).", "rev-vdW-DF2 single point on a slab in our DFT code, with a search for lower electronic states, 3 runs (64 to 66 atoms): 12 to 249 s each on 16 vCPUs (AMD EPYC, Intel Xeon).", "r²SCAN+rVV10 single point on a slab in our DFT code, with a search for lower electronic states, 2 runs (64 to 66 atoms): 55 to 67 s each on 16 vCPUs (AMD EPYC).", "optB88-vdW single point on a slab in our DFT code, with a search for lower electronic states, 2 runs (64 to 66 atoms): 19 to 22 s each on 16 vCPUs (AMD EPYC).", "RPBE single point on a slab in our DFT code, with a search for lower electronic states, 2 runs (64 to 66 atoms): 16 to 22 s each on 16 vCPUs (AMD EPYC).", "searches for saddles and their ends with a learned potential, and not DFT (66 atoms): 24 s on one shared H100.", "rev-vdW-DF2 force constants of an adsorbate by finite differences in our DFT code (66 atoms): 78 s on 16 vCPUs (AMD EPYC)."]}